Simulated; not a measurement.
{"formula": "Y4Al2O9", "space_group": "P2_1/c", "property": "point defect", "of": {"defect": "interstitial Y"}, "method": {"name": "r²SCAN supercell at one k-point, searched from several starting structures in PBEsol, relaxed in VASP, given its energies by single points in our DFT code, corrected for its size, and set against HSE06's band edges", "program": "VASP 6.6.1 for the supercells' structures, with our DFT code for their energies, our DFT code for the band edges and the permittivity, and pydefect 0.10.1 for the correction", "known_error": "This sort of defect wasn't checked systematically, but donors' levels deeper than 0.1 eV were 0.4 eV from measured ones on average, and anion vacancies' 0.6 eV; formation energies were 0.5 eV off for Schottky and Frenkel pairs, nearly all in halides, and a like calculation of neutral oxygen vacancies was 0.8 eV off. All those tests but the oxygen vacancies' had VASP's energies for the supercells, and not our DFT code's. The cells weren't relaxed again in our DFT code, which would usually change the energies only slightly. A capture's relaxation and emission peak are more sensitive to that."}, "notes": ["Charges from +3 to −3 were calculated, in a supercell of 120 atoms whose images lie 11.2 Å apart. There, at one mean-value k-point, away from Γ, VASP relaxed 18 defect structures with PBEsol, and then, with r²SCAN, the best at each charge that the defect held. A relaxation stops, often at its first step in the second functional, once it is predicted to gain under 4 meV more in the first or 8 meV in the second, and that gain is counted. One that runs out of steps may have up to 50 meV left. The size correction (after Kumagai and Oba) uses a static permittivity of 12.4 to 14.3 by axis.", "The remaining notes are on the crystal's structure and ground state.", "The gap in r²SCAN is typically 20 to 30% too narrow, by our tests."], "caution": "Some of these results are doubtful; see the notes after them.", "values": {"host_band_gap_eV": 6.13, "stable_charges": null, "transition_levels": [{"charges": "+3/+2", "above_valence_band_eV": 4.94, "below_conduction_band_eV": 1.19}, {"charges": "+2/+1", "above_valence_band_eV": null, "below_conduction_band_eV": null}, {"charges": "+1/0", "above_valence_band_eV": null, "below_conduction_band_eV": null}, {"charges": "0/-1", "above_valence_band_eV": 5.67, "below_conduction_band_eV": 0.46}, {"charges": "-1/-3", "above_valence_band_eV": 6.12, "below_conduction_band_eV": 0.01}], "formation_energy_with_fermi_level_at_valence_band_top_eV": {"+3": -9.9, "+2": -4.96, "+1": 0.2, "0": null, "-1": 11.22, "-2": 17.41, "-3": 23.46}, "formation_energy_with_fermi_level_in_mid_gap_eV": -0.71, "growth_for_these_energies": {"favours_the_defect": "most", "chemical_potentials_from_elements_at_0_K_eV": {"Y": -1.36}, "in_equilibrium_with": ["the phases into which the crystal would decompose, in its place", "solid Y₂O₃ from the Materials Project", "solid YAl₂ from the Materials Project"]}, "opposite_growth": {"chemical_potentials_from_elements_at_0_K_eV": {"Y": -8.03}, "in_equilibrium_with": ["the phases into which the crystal would decompose, in its place", "O₂ gas at 1000 K and 1 bar", "solid YAlO₃ from the Materials Project"], "adds_to_formation_energy_eV": 6.67}, "unpaired_electrons": {"+3": 0, "+2": 1, "+1": 0, "0": null, "-1": 0, "-3": 0}, "capture_of_a_carrier": {"charge_before": 2, "captures": "hole", "zero_phonon_line_eV": 4.94, "relaxation_energy_eV": 1.3, "mean_phonon_energy_meV": 60, "huang_rhys_factor": null, "classical_barrier_to_nonradiative_capture_eV": null, "emission_peak_if_radiative_eV": 3.64, "emission_width_at_300_K_eV": 0.73}}, "structure": {"cell": {"a": 7.347, "b": 10.415, "c": 11.135, "beta": 108.35}, "sites": [["Y", "4e", 0.0852, 0.117, 0.4117], ["Y", "4e", 0.2321, 0.6118, 0.7131], ["Y", "4e", 0.2764, 0.0941, 0.8051], ["Y", "4e", 0.4092, 0.6326, 0.0587], ["Al", "4e", 0.0883, 0.6801, 0.3842], ["Al", "4e", 0.4551, 0.1748, 0.1243], ["O", "4e", 0.0258, 0.5244, 0.3293], ["O", "4e", 0.0332, 0.2286, 0.7477], ["O", "4e", 0.1134, 0.7366, 0.5366], ["O", "4e", 0.1891, 0.0033, 0.6064], ["O", "4e", 0.3185, 0.7228, 0.3824], ["O", "4e", 0.3218, 0.2366, 0.9779], ["O", "4e", 0.3334, 0.0002, 0.3911], ["O", "4e", 0.4329, 0.0104, 0.1414], ["O", "4e", 0.4759, 0.2418, 0.7659]], "relaxed_in": "r²SCAN", "starting_structure": "a calculated one from the Materials Project"}, "ground_state": {"method": "r²SCAN", "program": "our DFT code", "energy_above_hull_meV_per_atom": 22, "magnetic_order": "none"}, "notes_on_the_results": {"notes": ["Aligned by the mean electrostatic potential, HSE06's valence-band top lies 0.77 eV below r²SCAN's, and its conduction-band bottom 0.21 eV above r²SCAN's, whose gap is 5.14 eV with the supercell's settings. Unless it is said below, a deep level stays put while those edges move, so its depth changes by that edge's shift.", "The formation energies and levels are from single points in our DFT code with r²SCAN, at the same k-point, on the structures that VASP relaxed: the perfect cell's and the defect's at charges of +3, +2, +1, 0, −1, −2 and −3. The elements' energies are our DFT code's too, as the chemical potentials are. The structures, the spins, the orbitals that decide which states count and the relaxation that follows a capture are VASP's. So are r²SCAN's own gap and band edges above, and the energy by which the perfect crystal traps a carrier, which therefore compares only roughly with the energies here.", "The level (−1/−3) takes more than one electron at once, but there the charge −2 lies 0.07 eV higher, so near that a negative U isn't shown.", "At a charge of +3, it has 6 O at 2.14 to 2.50 Å. At a charge of +2, with one unpaired electron and 73% of the atoms' spin on two Y, it has 6 O at 2.22 to 2.58 Å. At a charge of +1, it has 5 O at 2.13 to 2.27 Å. At a charge of 0, with one unpaired electron and 69% of the atoms' spin on two Y, it has 6 O at 2.30 to 2.62 Å and 2 Al at 2.68 to 2.74 Å. At a charge of −1, it has 6 O at 2.23 to 2.50 Å and 1 Al at 2.70 Å.", "These energies put the crystal 22 meV per atom above its competing phases of other formulas, which is within the functional's error, so it is taken as level with them, which narrows the chemical potentials' range or fixes them. From its element at 0 K, whatever else that would form, it costs 1.36 eV less.", "At a charge of +2 the defect can capture a hole from the valence-band top, which frees 4.94 eV. The atoms then move, by 2.7 amu^½ Å in mass-weighted distance, and give 1.30 eV to phonons, so the emission peaks at 3.64 eV. Of that relaxation, 0.36 eV is the correction for the cell's size, mostly for the ions' polarisation beyond it. The motion and its forces are only those within the cell. By the forces that set off that motion, the phonons' mean energy is 60 meV. That makes the band 0.66 eV wide at half its height in the cold, and 0.73 eV at 300 K. The classical barrier to capture and the Huang–Rhys factor are too sensitive to the small forces that were left on the initial structure to be given. Any error in HSE06's gap passes into these energies. Stiff modes rule the phonons' mean energy, so a Huang–Rhys factor made from it would be a lower bound. The hole is taken from its band's edge, though by this method it first traps itself in this crystal, by 0.97 eV, which would lower the zero-phonon line by as much. In our tests in GaN, this method's emission peaks were 0.15 to 0.9 eV too low.", "That near the conduction-band bottom, and at so high a charge, (−1/−3) may not lie in the gap at all, given the error of the correction for the cell's size.", "O₂ is taken as no richer than at 1000 K and 1 bar, and all else is at 0 K. With the Fermi level near enough to the valence-band top its energy is below zero, so it would form until it had pushed the Fermi level back.", "The level (−1/−3) lies inside r²SCAN's own conduction band, and would leave the gap if it moved with that edge to HSE06's. By this method, the last electron at a charge of −1 and −3 is bound hardly more deeply, if at all, than one that traps itself in the perfect crystal, which gains perhaps 0.42 eV with its self-interaction avoided. So it may belong or pass to the host, and those charges may not be stable. The charges +2 and +1 are stable by 0.11 eV at most, which is within this method's error, so they may not all be stable. Its structure at a charge of −3 isn't described here, and may differ by bonds that are broken or made. Each charge's spin was chosen in PBEsol, at a k-point that splits degenerate levels, so a higher one may be the true one. Only its likeliest places were calculated, so a lower one may have been missed. Only the nearest neighbours are listed, so longer bonds may be left out. Where Y has a partly filled d shell, its levels are less sure, since r²SCAN misplaces such a shell. HSE06 often makes so wide a gap too narrow, by a few tenths of an eV or, in the widest, by over 2 eV, so levels may lie further from one edge or both than is given, and one just inside the true gap may be missed. The edges' error also passes into the formation energies of charged states, and of those with a shallow or localised carrier.", "Another form of this crystal is 2 meV per atom lower, so this one may be unstable to a distortion that this supercell can't hold.", "At some charges this defect may be lower with a carrier that traps itself beside it, since such a trap wasn't sought at every charge. So the values that this is likeliest to change aren't given, and the others are for the structures that were found."]}, "run_times": {"this_property": ["Our DFT code, r²SCAN single point (60 atoms, 12 k-points): 17 s on 16 vCPUs (AMD EPYC).", "Our DFT code, r²SCAN single point, 8 runs (1 k-point): from 27 s (120 atoms) to 5.9 min (121 atoms, spin-polarised, charged cell) on 4 vCPUs (Intel Xeon), summing to 22 min.", "Our DFT code, HSE06 single point with band energies (60 atoms, 6 k-points, bands at 1 k-point): 2.3 min on 32 vCPUs (AMD EPYC).", "Our DFT code, r²SCAN single point with band energies (60 atoms, 36 k-points, bands at 4 k-points): 21 s on 16 vCPUs (AMD EPYC).", "Our DFT code, r²SCAN DFPT Γ-point phonons, permittivity and Born charges with their ground state (60 atoms, 12 k-points, further k-points of its own for the field's response): 6.9 min on 16 vCPUs (AMD EPYC).", "pydefect, finite-size charge corrections, 25 runs: 2 to 3 s each on 4 vCPUs, summing to 58 s.", "Its runs, timed or not, include those on the perfect crystal, and any on an element, but not those behind its hull of competing phases."]}}